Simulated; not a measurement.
{"formula": "Co5B16", "space_group": "Pmma", "property": "surface energy and work function", "of": {"face": "(0 0 1)", "termination": "B (out of 3 B), with B at 0.96 Å, 2 Co at 1.16 Å, half a plane of B at 1.51 Å, 2 B at 2.46 Å, 4 B at 2.64 Å, 2 B (out of 3 B) at 3.12 Å and 2 B at 3.30 Å beneath it as cut"}, "method": {"name": "r²SCAN on a slab", "program": "dft", "known_error": "In our r²SCAN tests, work functions were 0.2 eV too low on average and up to 0.7 (37 faces of 16 crystals), and five elements' mean surface energies within 21% of measurement; compounds' are untested."}, "notes": ["The slab has no spin, so any moment that Co would take up at the face is left out.", "The surface stress is rough: in our test on one face of a metal, it went from 0.8 to 1.9 N/m with the mesh and the thickness.", "The cut isn't flat, but goes round some atoms.", "The cut breaks 43.4 Co–B (2.13 to 2.47 Å), 14.5 B–B (1.72 to 1.87 Å) and 14.5 Co–Co (2.59 Å) bonds per nm², for the two new faces together.", "The slab is bare and stoichiometric. A learned potential (PET-OMat) chose its cut and starting positions, from which r²SCAN relaxed it. A reconstruction may have been missed, and no other thickness was tried.", "The remaining notes are on the crystal's structure and ground state.", "r²SCAN puts the magnetic metals Cr, Fe and Co too low in energy beside many of their compounds, so one that has been made can seem unstable, most of all where that element is among its competing phases."], "structure": {"cell": {"a": 18.946, "b": 2.92, "c": 5.426}, "sites": [["Co", "2a", 0, 0, 0], ["Co", "4i", 0.1539, 0, 0.4285], ["Co", "4j", 0.1834, 0.5, 0.0488], ["B", "2e", 0.25, 0, 0.2142], ["B", "2f", 0.25, 0.5, 0.3905], ["B", "4i", 0.0686, 0, 0.6945], ["B", "4i", 0.105, 0, 0.0168], ["B", "4i", 0.1619, 0, 0.7889], ["B", "4j", 0.009, 0.5, 0.7073], ["B", "4j", 0.0713, 0.5, 0.4933], ["B", "4j", 0.077, 0.5, 0.1778], ["B", "4j", 0.2026, 0.5, 0.668]], "relaxed_in": "r²SCAN", "starting_structure": "a calculated one from the Materials Project", "slab": {"atoms": 84, "thickness_A": 10.9, "surface_cell": {"a": 2.92, "b": 18.95, "gamma": 90.0}}}, "values": {"surface_energy_J_per_m2": 2.6, "work_function_eV": 5.22, "tensile_surface_stress_averaged_over_directions_N_per_m": 1.8, "outer_atoms_move_out_from_slab_middle_A": {"B": -0.41}}, "ground_state": {"method": "r²SCAN", "program": "dft", "energy_above_hull_meV_per_atom": 30, "magnetic_order": "none"}, "notes_on_the_results": {"notes": ["Another cut of this face gives 2.62 J/m²."]}, "run_times": {"this_property": ["The learned potential PET-OMat, first guess at the structure, which DFT may not use (42 atoms): 8 s on 4 vCPUs (Intel Xeon).", "The learned potential PET-OMat, screening and relaxations of candidate slabs, 4 runs: from 91 s (at most 112 atoms, 1 face) to 9.0 min (at most 200 atoms, 8 faces) on 16 vCPUs (Intel Xeon), summing to 16 min.", "r²SCAN relaxation in a fixed cell, 5 runs (cell with vacuum): from 61 s (42 atoms, 91 k-points, 7 steps) to 2.2 min (84 atoms, 52 k-points, 7 steps) on 16 vCPUs (AMD EPYC), summing to 7.9 min.", "r²SCAN single point, 9 runs: from 31 s (42 atoms, 684 k-points) to 1.9 min (84 atoms, 57 k-points, cell with vacuum) on 16 vCPUs, summing to 9.5 min.", "Together these used 9.0 vCPU-hours.", "These runs were for 5 cuts of its faces together."]}}